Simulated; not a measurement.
{"formula": "CsKZnCl4", "space_group": "P2_1/m", "property": "relaxed structure and formation energy", "method": {"name": "r²SCAN+rVV10", "program": "dft"}, "notes": ["The hull is built from a list of measured and predicted phases of these elements, in the same method. Most of those were relaxed by a learned potential and then loosely by DFT, which in a few left the potential's cell as it was.", "A label such as Cl1 counts that element's sites, in the structure's order.", "The formation energy is relative to bcc Cs, bcc K, hcp Zn and Cl₂ molecules.", "Our list of phases has no other structure of this formula, so none was compared.", "The gap of a halide in r²SCAN+rVV10 is typically 25 to 35% too narrow, by our tests."], "caution": "Some of these results are doubtful; see the notes after them.", "values": {"formation_energy_eV_per_atom": -2.008, "energy_above_hull_meV_per_atom": 0, "cohesive_energy_eV_per_atom": 3.24, "band_gap_eV": 5.25, "gap_is_direct": true, "least_direct_gap_eV": 5.25, "density_g_per_cm3": 3.07, "volume_Å3_per_atom": 29.28, "magnetic_order": "none", "dimensions_of_bonding": 3, "is_polar": false, "nearest_neighbours_Å": {"Zn–Cl": 2.23, "K–Cl": 3.12, "Cs–Cl": 3.39}, "neighbours": {"Cs": "10 Cl at 3.39 to 3.91 Å and 1 Zn at 3.90 Å [1 more Cl at 4.35 Å]", "K": "9 Cl at 3.12 to 3.70 Å and 1 Zn at 3.45 Å", "Zn": "4 Cl (1 at 2.23, 2 at 2.26 and 1 at 2.28 Å) [ZnCl₄ tetrahedron, angles 106 to 114°]", "Cl1": "1 Zn at 2.28 Å, 4 K (1 at 3.12, 1 at 3.32 and 2 at 3.70 Å) and 1 Cs at 3.39 Å", "Cl2": "1 Zn at 2.23 Å, 1 K at 3.18 Å and 3 Cs (1 at 3.55 and 2 at 3.60 Å)", "Cl3": "1 Zn at 2.26 Å, 2 K at 3.20 and 3.34 Å and 3 Cs (1 at 3.57, 1 at 3.73 and 1 at 3.91 Å)"}, "lowest_mixture_of_other_formulas": [{"formula": "Cs2ZnCl4", "space_group": "Pnma", "share_of_atoms": 0.5, "formation_energy_eV_per_atom": -2.043, "structure_is_from": "the Materials Project"}, {"formula": "K2ZnCl4", "space_group": "Pna2_1", "share_of_atoms": 0.5, "formation_energy_eV_per_atom": -1.967}], "energy_above_that_mixture_meV_per_atom": -3}, "structure": {"cell": {"a": 6.341, "b": 7.104, "c": 9.887, "beta": 113}, "sites": [["Cs", "2e", 0.1586, 0.25, 0.4036], ["K", "2e", 0.3074, 0.25, 0.9721], ["Zn", "2e", 0.6675, 0.25, 0.786], ["Cl", "2e", 0.8619, 0.25, 0.0344], ["Cl", "2e", 0.8929, 0.25, 0.66], ["Cl", "4f", 0.5566, 0.4915, 0.2645]], "relaxed_in": "r²SCAN+rVV10", "before_relaxation": {"source": "a calculated one from the Alexandria database", "space_group": "P2_1/m", "cell": {"a": 7.243, "b": 7.318, "c": 9.476, "beta": 108.64}, "sites": [["Cs", "2e", 0.2145, 0.25, 0.4268], ["K", "2e", 0.2812, 0.25, 0.9525], ["Zn", "2e", 0.7175, 0.25, 0.8111], ["Cl", "2e", 0.9027, 0.25, 0.0553], ["Cl", "2e", 0.9063, 0.25, 0.6572], ["Cl", "4f", 0.4918, 0.5048, 0.2387]]}}, "notes_on_the_results": {"notes": ["DFT reaches this structure both by itself and after a learned potential has taken the relaxation's first steps. No distortion of lower symmetry was looked for, except any that an order of spins or orbitals brings, so the crystal may be unstable against one.", "The crystal's relaxation moved far from the starting structure.", "No moments survive from a start with parallel spins.", "The band gap is direct, at Γ."], "on_the_method": {"known_error": "On compounds with a large volume per atom in our tests, it missed measured formation enthalpies by 0.06 eV per atom and volumes by 1.7% on average. Its competing phases and elements may have used any of our builds. Put on one zero, their energies agreed within 0.13 meV per atom in nine of ten, but about one magnetic run in fifty ended in another state."}}, "run_times": {"relaxation_and_ground_state": ["The learned potential PET-MAD, first guess at the structure, which DFT may not use (14 atoms): 15 s on 4 vCPUs (Intel Xeon).", "r²SCAN+rVV10 single point, 2 runs (14 atoms, 24 k-points, spin-polarised): 13 to 21 s each on 4 vCPUs (AMD EPYC).", "r²SCAN+rVV10 single point (14 atoms, 90 k-points): 8 s on 16 vCPUs (AMD EPYC).", "r²SCAN+rVV10 relaxation, 4 runs (14 atoms): from 5 s (24 k-points, 2 steps) to 12 s (24 k-points, 7 steps) on 16 vCPUs (AMD EPYC), summing to 33 s.", "r²SCAN+rVV10 single point with band energies (14 atoms, 24 k-points, bands at 70 k-points): 9 s on 16 vCPUs (AMD EPYC).", "r²SCAN+rVV10 single point with band energies (14 atoms, 24 k-points, bands at 5 k-points): 6 s on 4 vCPUs (AMD EPYC).", "Together these used 17 vCPU-minutes."]}}